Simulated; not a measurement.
{"formula": "SrZn11Ga", "space_group": "C2/m", "property": "electric field gradients and quadrupole couplings", "method": {"name": "r²SCAN", "program": "dft", "known_error": "In our tests on 74 crystals, 83 quadrupole couplings of various elements lay typically 10% from the measured ones, and within 25% four times in five, though small ones can be far off."}, "notes": ["The gradients are for atoms at rest. Vzz is the tensor's principal value of largest size. A coupling is the size of eQVzz/h, for the isotope's tabulated quadrupole moment Q (Stone, IAEA, INDC(NDS)-0833, 2021). A site's number counts its element's sites in the structure's order.", "At Sr, Zn1, Zn2, Zn3 and Zn4, a coarser mesh of k-points may change the gradient by up to a quarter, or by 0.04 × 10²¹ V/m² where it is small."], "values": {"sites": {"Sr": {"Vzz_1e21_V_per_m2": 1.4, "asymmetry": 0.49, "isotope": "87Sr", "quadrupole_coupling_size_MHz": 10.4, "highest_NQR_line_MHz": 1.69}, "Zn1": {"Vzz_1e21_V_per_m2": -1.24, "asymmetry": 0.35, "isotope": "67Zn", "quadrupole_coupling_size_MHz": 3.65, "highest_NQR_line_MHz": 1.07}, "Zn2": {"Vzz_1e21_V_per_m2": 0.97, "asymmetry": 0.53, "isotope": "67Zn", "quadrupole_coupling_size_MHz": 2.87, "highest_NQR_line_MHz": 0.82}, "Zn3": {"Vzz_1e21_V_per_m2": 1.55, "asymmetry": 0.38, "isotope": "67Zn", "quadrupole_coupling_size_MHz": 4.59, "highest_NQR_line_MHz": 1.34}, "Zn4": {"Vzz_1e21_V_per_m2": -3.66, "asymmetry": 0.64, "isotope": "67Zn", "quadrupole_coupling_size_MHz": 10.8, "highest_NQR_line_MHz": 3.03}, "Ga": {"Vzz_1e21_V_per_m2": -2.31, "asymmetry": 0.63, "Vzz_axis": "at 50° to its shortest bond (to Zn)", "isotope": "69Ga", "quadrupole_coupling_size_MHz": 9.56, "highest_NQR_line_MHz": 5.09}}}, "structure": {"cell": {"a": 5.222, "b": 12.627, "c": 6.828, "beta": 112.28}, "sites": [["Sr", "2a", 0, 0, 0], ["Zn", "2c", 0, 0, 0.5], ["Zn", "4e", 0.25, 0.25, 0], ["Zn", "8j", 0.1144, 0.3856, 0.2253], ["Zn", "8j", 0.1638, 0.18, 0.3563], ["Ga", "2d", 0, 0.5, 0.5]], "relaxed_in": "r²SCAN", "starting_structure": "a calculated one from the Alexandria database"}, "ground_state": {"method": "r²SCAN", "program": "dft", "energy_above_hull_meV_per_atom": 93, "magnetic_order": "none"}, "notes_on_the_results": {"notes": ["By Löwdin's projections, Ga's p orbital along the axis of Vzz holds 1.15 electrons, and the two across it 1.15 each on average. These counts move charge from anions to cations, so they compare only between sites with like neighbours, and to about 0.03 electron. In our tests an imbalance of under 0.2 electron followed the gradient poorly."]}, "run_times": {"this_property": ["r²SCAN single point with electric field gradients, 2 runs (13 atoms): 22 s (450 k-points) and 39 s (900 k-points) on 16 vCPUs (Intel Xeon).", "r²SCAN single point (13 atoms, 450 k-points): 30 s on 16 vCPUs (Intel Xeon).", "Together these used 24 vCPU-minutes."]}}